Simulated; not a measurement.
{"step": "the O vacancy + H₂ → 2 H on its cations", "site": "a vacancy of O", "place": "0.1 Å into the amorphous HfO₂ from interface 2, amorphous InGa₃Zn₂O₈ over amorphous HfO₂", "stack": "amorphous HfO₂ on amorphous InGa₃Zn₂O₈", "series": ["the reactions of one O vacancy (at O125, a vacancy of O) in a stack of amorphous HfO₂ on amorphous InGa₃Zn₂O₈, by the reagent", "the step the O vacancy + H₂ → 2 H on its cations, at the O vacancy of amorphous HfO₂ in a stack of amorphous HfO₂ on amorphous InGa₃Zn₂O₈, by its depth at interface 2, amorphous InGa₃Zn₂O₈ over amorphous HfO₂", "the O vacancy + H₂ → 2 H on its cations, at the vacancy that O125 leaves in a stack of amorphous HfO₂ on amorphous InGa₃Zn₂O₈, and in stacks made from the same glass, by the channel's share of In among In and Ga"], "model": "The clean cell has 260 atoms and is 11.0 × 11.0 Å in the plane. It repeats 14 Å of amorphous InGa₃Zn₂O₈ and 12 Å of amorphous HfO₂, with no vacuum. The periodic stack has 14 Å of amorphous InGa₃Zn₂O₈ and 12 Å of amorphous HfO₂, with two abrupt interfaces and no hydrogen. Both glasses were melted and quenched together, with walls to keep their cations from mixing, on the learned potential NEP89, and then annealed on the learned potential PET-MAD, while a restraint kept the layers from polarising along the normal. This one was chosen from 8 that r²SCAN relaxed, by their energies, gaps, built-in fields and odd coordinations. It was quenched as InGaZnO₄, and Ga then replaced half of the In, evenly in depth and on the sites with fewer neighbours. r²SCAN aged it by keeping whichever of 601 local disturbances lowered it, and relaxed its atoms and its period at a fixed area. The glass rearranged on that replacement, with atoms moving by up to 2.3 Å, so a site may have other neighbours than in the InGaZnO₄ stack. It is one model of many possible local structures.", "method": "Plane-wave PAW DFT in our DFT code, with waves that fade out about a cutoff of 510 eV and end at 561, the one k-point (¼, ¼, ¼) and 0.01 eV of Gaussian smearing. A model of springs sketched routes for this step, with its possible partners and the sides from which they meet. PET-MAD and another learned potential followed those, and proposed 5 routes. The meta-GGA r²SCAN took a single point at each one's top, and relaxed the ends of each, with all atoms free in a fixed lattice. It ran a climbing-image nudged elastic band of five inner images on 3 of them, and the one with about the lowest top is given, with a preference for the named bonds and for low ends. The screened hybrid HSE06 then relaxed that route's ends and band again. The values in the double range-separated hybrid HISS are single points on HSE06's structures. The values in r²SCAN+rVV10 and the GGA RPBE are single points on r²SCAN's structures. The periodic images of each stage's fitted dipole are removed by this study's own model of layered dielectrics. Every functional's start, top and end were solved with a search for lower electronic states. This is one step at one site of one model, and another mechanism can be lower. The energies have no vibrations, tunnelling or temperature.", "known_errors": "Against 10 measured activation energies of H₂'s reaction with dangling bonds and of the H's loss, with zero-point terms, HSE06 was 0.35 eV off on average (16% of their size). That missed our marks, but beat predicting no change between like cases. The others' mean misses were: HISS 0.36 eV (17%), r²SCAN 0.39 eV (18%). At the Si and Ge of a channel, its barriers counted from H₂ in the gas were on average 0.33 eV too low (21%), and its energies to free an H atom 0.48 eV too high (18%). Some of the measured barriers count from H₂ dissolved in the oxide, which could move that first error by 0.1 eV (6%) either way. Those are all in Si, SiGe, SiC or SiO₂, and no other material's, passivant's or step's energy was checked. In 162 cases drawn at random, a wider search from another seed found a top over 0.1 eV lower in r²SCAN for 11, by up to 1.05 eV (65% of its barrier). In 124 cases, VASP's r²SCAN barrier on the same structures differed by 0.01 eV on average (0.9%). A site alone was relaxed once from the clean stack's structure, with no search for lower forms. ", "notes": ["In HSE06 the program warned that an end may lie above its minimum, which would make the barrier from it too low.", "In HSE06 an atom over 5 Å away moves by over 0.4 Å between the ends, so the energies may include a change in the stack itself.", "In HSE06 the path passes a well of at least 0.62 eV, so it is more than one step, and only one of its tops was climbed.", "In HSE06 the path dips at least 0.62 eV under its start on that side of the top, so the barrier from that dip is higher.", "In r²SCAN another route's start, with the reactants placed otherwise, lies 0.43 eV under this one's, so the barrier from there is that much higher.", "The two paths differ in whether Ga14–O121, Ga13–O231, Ga14–O115, Ga19–O121 and In32–O233 change, so some of the functionals' spread may come from that.", "In HSE06, HISS, r²SCAN, r²SCAN+rVV10 and RPBE the start has two electrons in the stack's own bands, or on atoms further from the site. Its energy then may depend on this thin cell, so no barrier or reaction energy uses it."], "conventions": "The reaction energy is the end's less the start's. Each is this route's own local minimum, with the reactants or the products side by side, and their lowest form can lie well under it. Atoms keep their numbers in the clean stack, but for added ones and the site's own H, which follow those, and z runs across the layers. Each near atom is given in one periodic image, so a bond may cross the cell's edge. An IAO charge is an atom's charge in our DFT code's intrinsic atomic orbitals.", "bonds_in_HSE06": {"broken": ["Ga14–O121", "Zn49–O215", "Zn50–O96", "Zn52–O124", "Zn52–O220", "O67–Hf145", "H261–H262"], "formed": ["Ga13–O231", "Ga14–O115", "Ga19–O121", "In32–O233", "In39–H261", "Zn44–O230", "Zn49–O98", "Zn50–H262", "Zn52–O96", "O67–Hf155", "Hf162–H261", "Hf162–H262"]}, "reverse_barrier_eV": {"HSE06": 1.02, "HISS": 1.25, "r²SCAN": 0.96, "r²SCAN+rVV10": 0.97, "RPBE": 0.82}, "paths": {"HSE06": {"distance_along_it_angstrom": [0.0, 1.98, 3.61, 5.64, 7.84, 9.49, 11.31], "uncorrected_energy_eV": [0.0, -0.28, -0.62, -0.51, 0.34, -0.57, -0.67], "lengths_angstrom": {"Ga13–O231": [2.45, 2.11, 2.03, 2.08, 2.19, 2.11, 2.14], "Ga14–O115": [2.93, 3.04, 2.97, 2.31, 2.26, 2.19, 2.18], "Ga14–O121": [2.1, 2.07, 2.15, 2.98, 2.98, 3.04, 3.07], "Ga19–O121": [2.86, 2.91, 2.94, 2.45, 2.34, 2.3, 2.26], "In32–O233": [2.81, 2.43, 2.33, 2.34, 2.44, 2.34, 2.43], "In39–H261": [2.89, 3.11, 3.05, 3.09, 2.89, 3.01, 2.02], "Zn44–O230": [3.46, 3.23, 3.23, 2.82, 2.77, 2.38, 2.11], "Zn49–O98": [3.2, 3.16, 3.08, 2.1, 2.16, 2.07, 2.04], "Zn49–O215": [2.14, 2.18, 2.21, 3.34, 3.26, 3.45, 3.52], "Zn50–O96": [1.87, 2.06, 2.19, 2.29, 2.1, 2.6, 2.94], "Zn50–H261": [3.7, 3.58, 3.66, 3.55, 2.93, 2.81, 2.87], "Zn50–H262": [3.01, 2.92, 3.13, 2.96, 2.19, 1.64, 1.59], "Zn52–O96": [3.11, 3.19, 2.8, 2.0, 2.03, 1.94, 1.92], "Zn52–O124": [2.11, 2.08, 2.03, 2.37, 2.32, 2.59, 2.68], "Zn52–O220": [2.08, 2.07, 2.5, 3.32, 3.05, 3.25, 3.3], "O67–Hf145": [2.32, 2.46, 2.41, 2.6, 2.69, 2.65, 3.33], "O67–Hf155": [3.76, 3.58, 3.58, 3.39, 3.46, 3.54, 2.72], "Hf155–H261": [3.21, 2.92, 3.07, 3.01, 2.56, 2.17, 3.2], "Hf162–H261": [2.59, 2.31, 2.77, 2.47, 1.98, 1.97, 2.11], "Hf162–H262": [2.7, 2.32, 2.95, 2.48, 2.33, 2.66, 2.29], "H261–H262": [0.75, 0.77, 0.75, 0.76, 0.97, 2.18, 2.23]}}, "r²SCAN": {"distance_along_it_angstrom": [0.0, 1.0, 1.96, 3.05, 4.33, 5.64, 6.7], "uncorrected_energy_eV": [0.0, 0.15, 0.32, 0.48, -0.33, -0.38, -0.48], "lengths_angstrom": {"In39–H261": [2.71, 3.14, 3.16, 2.89, 3.05, 2.49, 2.02], "Zn44–O230": [3.3, 3.08, 2.92, 2.74, 2.54, 2.22, 2.11], "Zn49–O98": [3.17, 2.95, 2.23, 2.15, 2.12, 2.06, 2.04], "Zn49–O215": [2.16, 2.3, 3.15, 3.27, 3.36, 3.47, 3.52], "Zn50–O96": [1.87, 1.9, 2.01, 2.07, 2.19, 2.81, 2.89], "Zn50–H261": [3.55, 3.67, 3.57, 2.93, 2.86, 2.83, 2.88], "Zn50–H262": [2.89, 2.99, 2.93, 2.21, 1.69, 1.57, 1.57], "Zn52–O96": [3.03, 2.41, 2.1, 2.04, 2.0, 1.94, 1.93], "Zn52–O124": [2.07, 2.06, 2.23, 2.28, 2.37, 2.58, 2.61], "Zn52–O220": [2.08, 2.58, 3.01, 3.04, 3.09, 3.28, 3.27], "O67–Hf145": [2.35, 2.39, 2.45, 2.68, 2.74, 2.77, 3.34], "O67–Hf155": [3.74, 3.68, 3.6, 3.47, 3.51, 3.35, 2.72], "Hf155–H261": [3.2, 2.89, 2.82, 2.53, 2.14, 2.66, 3.19], "Hf162–H261": [2.6, 2.45, 2.33, 1.98, 1.94, 2.0, 2.09], "Hf162–H262": [2.74, 2.49, 2.36, 2.35, 2.61, 2.46, 2.29], "H261–H262": [0.75, 0.76, 0.77, 0.97, 2.08, 2.21, 2.23]}}}, "hydrogen's_vibrations_in_r²SCAN": {"moving_atoms_with_all_others_held": ["H261", "H262"], "harmonic_modes_per_cm": {"start": [285, 338, 474, 667, 753, 4161], "top": ["302i", 663, 969, 993, 1262, 1525], "end": [591, 740, 880, 1019, 1130, 1708]}, "zero_point_energy_to_add_eV": {"barrier": {"H": -0.078, "D": -0.055}, "reverse_barrier": {"H": -0.041, "D": -0.029}, "reaction_energy": {"H": -0.038, "D": -0.027}}}, "rates": {"about": "Estimates as (kT/h) exp(−barrier/kT), with any zero-point term above, and with no entropy or tunnelling. They are for atoms that already lie as at that end, so the supply of a reactant isn't in them. A barrier under 0.15 eV has none, nor has a path with no top between its ends, or an end that is held or that lies over a dip. The isotope ratio is from the harmonic partition functions of the modes above. An error of 0.1 eV is a factor of 18 at 125 °C, and of 6 at 400 °C.", "reverse at 125 °C": {"log10_per_second": {"HSE06": 0.5, "HISS": -2.4, "r²SCAN": 1.3, "r²SCAN+rVV10": 1.2, "RPBE": 3.1}, "spread_in_decades": 5.5, "rate_over_that_with_D_for_every_moving_H": 1.6}, "reverse at 400 °C": {"log10_per_second": {"HSE06": 5.8, "HISS": 4.1, "r²SCAN": 6.3, "r²SCAN+rVV10": 6.2, "RPBE": 7.3}, "spread_in_decades": 3.2, "rate_over_that_with_D_for_every_moving_H": 1.5}}, "electrons_in_HSE06": {"gap of amorphous InGa₃Zn₂O₈, eV": 2.86, "start": {"iao_charges": {"H261": 0.02, "H262": 0.02, "Zn50": 1.46, "Hf162": 1.55, "In39": 1.14, "Hf155": 1.53}}, "top": {"iao_charges": {"H261": -0.13, "H262": -0.04, "Zn50": 1.38, "Hf162": 1.46, "In39": 0.73, "Hf155": 1.53}, "localised orbitals over the valence edge of amorphous InGa₃Zn₂O₈": [{"eV": 2.41, "spin": "both", "filling": 1.0, "largest_shares": {"H262": 0.15, "H261": 0.15, "In39": 0.14, "Zn50": 0.09}}, {"eV": 5.6, "spin": "both", "filling": 0.0, "largest_shares": {"Hf162": 0.07, "In39": 0.06, "H262": 0.05, "Zn50": 0.04}}]}, "end": {"iao_charges": {"H261": -0.29, "H262": -0.46, "Zn50": 1.42, "Hf162": 1.48, "In39": 1.08, "Hf155": 1.53}, "localised orbitals over the valence edge of amorphous InGa₃Zn₂O₈": [{"eV": 0.51, "spin": "both", "filling": 1.0, "largest_shares": {"O96": 0.25, "H262": 0.23, "H261": 0.15, "Zn50": 0.06}}]}}, "ends_in_HSE06": {"start": [{"atom": "H261", "bonds_angstrom": {"H262": 0.753}}, {"atom": "H262", "bonds_angstrom": {"H261": 0.753}}, {"atom": "Zn50", "bonds_angstrom": {"O96": 1.868, "O230": 1.891, "O103": 2.051, "O70": 2.176}, "bond_angles_degrees": [78.8, 90.1, 100.5, 119.0, 125.5, 144.0]}, {"atom": "Hf162", "bonds_angstrom": {"O247": 1.968, "O256": 1.997, "O99": 2.051, "O204": 2.061, "O219": 2.2}}, {"atom": "In39", "bonds_angstrom": {"O102": 2.054, "O225": 2.079, "O181": 2.126, "O70": 2.127, "O61": 2.26}}, {"atom": "Hf155", "bonds_angstrom": {"O256": 2.011, "O230": 2.032, "O189": 2.072, "O186": 2.093, "O192": 2.141, "O106": 2.171}}], "end": [{"atom": "H261", "bonds_angstrom": {"In39": 2.019, "Hf162": 2.108}, "bond_angles_degrees": [125.7]}, {"atom": "H262", "bonds_angstrom": {"Zn50": 1.589, "Hf162": 2.293}, "bond_angles_degrees": [134.7]}, {"atom": "Zn50", "bonds_angstrom": {"H262": 1.589, "O230": 1.908, "O103": 2.024, "O70": 2.111}, "bond_angles_degrees": [86.3, 96.0, 105.5, 118.4, 121.0, 126.8]}, {"atom": "Hf162", "bonds_angstrom": {"O247": 2.05, "O256": 2.094, "O99": 2.101, "H261": 2.108, "O204": 2.116, "O219": 2.278, "H262": 2.293}}, {"atom": "In39", "bonds_angstrom": {"H261": 2.019, "O225": 2.101, "O102": 2.114, "O70": 2.141, "O181": 2.272, "O61": 2.311}}, {"atom": "Hf155", "bonds_angstrom": {"O256": 2.015, "O189": 2.051, "O186": 2.105, "O192": 2.158, "O230": 2.159, "O106": 2.192, "O67": 2.719}}]}, "near_atoms_in_HSE06_angstrom": {"start": {"H262": [0.47, -0.42, -0.44], "H261": [0.74, -0.08, -1.06], "In39": [1.45, 1.01, 1.51], "Zn50": [-1.21, -0.52, 2.05], "Hf162": [-1.65, 0.69, -1.7], "O204": [-0.53, 2.09, -0.68], "O230": [-0.44, -1.8, 0.89], "O256": [-2.27, -1.14, -1.19], "O225": [2.1, 1.94, -0.23], "O70": [0.84, -0.58, 2.79], "Hf155": [-1.08, -2.71, -0.81], "O106": [0.08, -1.91, -2.46], "O61": [3.14, -0.18, 0.61], "O219": [0.01, 1.31, -3.0], "O96": [-2.35, 0.96, 2.12], "O99": [-3.2, 1.46, -0.6], "O192": [0.95, -3.34, -0.52], "Hf145": [1.02, 2.78, -1.92], "In32": [1.22, -2.63, 1.97], "O102": [0.37, 2.19, 2.81], "Zn46": [-3.78, 0.35, 1.0], "Hf150": [3.66, 0.6, -1.14], "O100": [2.79, -0.67, -2.56], "Zn52": [-0.23, 1.19, 4.39], "O247": [-2.44, 0.62, -3.5], "O181": [3.16, 1.49, 2.68], "O103": [-2.63, -1.67, 2.98], "Ga27": [3.97, -0.32, 2.34], "Zn49": [-2.44, 2.69, 2.92], "O186": [-2.22, -4.09, 0.28], "O189": [-1.35, -4.01, -2.4], "Ga13": [0.4, 4.04, 2.66], "O67": [-0.04, 4.69, -1.11], "O124": [-0.45, -0.72, 5.25], "Ga1": [-1.73, -1.97, 4.54], "O231": [0.29, -4.52, 2.4], "O233": [2.96, -4.55, 0.89], "Zn44": [-1.58, -4.89, 1.98], "O220": [1.65, 1.51, 5.21], "O98": [-4.12, 4.28, 0.71], "O215": [-1.86, 2.13, 4.91], "Ga14": [-1.31, -0.87, 7.04], "O115": [0.85, 0.9, 7.93], "O121": [-2.45, -2.03, 8.37], "Ga19": [-3.64, -2.73, 10.86]}, "top, those over 0.1 Å from the start": {"H262": [0.0, 0.0, 0.0], "H261": [0.0, -0.37, -0.9], "In39": [1.19, 0.96, 1.37], "Zn50": [-1.08, -0.55, 1.82], "Hf162": [-1.53, 0.65, -1.63], "O204": [-0.53, 2.29, -0.89], "O230": [-0.61, -2.27, 1.13], "O70": [1.01, -0.77, 2.72], "O61": [3.18, -0.25, 0.52], "O219": [0.12, 1.24, -3.04], "O96": [-2.3, 1.08, 2.34], "O99": [-3.13, 1.42, -0.44], "O192": [1.03, -3.27, -0.54], "Hf145": [1.13, 2.73, -2.02], "In32": [1.29, -2.76, 1.98], "O102": [0.55, 2.27, 2.98], "Zn46": [-3.72, 0.31, 1.14], "Zn52": [-0.92, 1.31, 3.81], "O247": [-2.35, 0.56, -3.45], "O181": [3.08, 1.48, 2.51], "O103": [-2.66, -1.53, 3.03], "Ga27": [3.89, -0.28, 2.27], "Zn49": [-2.84, 2.99, 2.25], "O186": [-2.21, -4.17, 0.19], "O67": [-0.05, 4.97, -1.12], "O124": [-0.48, -0.59, 5.07], "O231": [0.34, -4.69, 2.47], "O233": [2.85, -4.38, 1.01], "Zn44": [-1.52, -4.77, 1.91], "O220": [1.8, 1.35, 5.21], "O98": [-3.98, 4.18, 0.86], "O215": [-1.9, 2.05, 5.23], "Ga14": [-1.08, -0.48, 6.88], "O115": [0.6, 0.77, 7.72], "O121": [-2.72, -2.17, 8.7]}, "end, those over 0.1 Å from the start": {"H262": [-1.42, 0.25, 0.87], "H261": [0.39, -0.07, -0.4], "In39": [1.24, 0.85, 1.18], "Zn50": [-1.16, -1.0, 1.82], "Hf162": [-1.35, 0.58, -1.4], "O204": [-0.41, 2.39, -0.84], "O230": [-0.67, -2.76, 1.3], "O256": [-2.15, -1.33, -1.08], "O225": [2.24, 1.9, -0.34], "O70": [0.83, -0.79, 2.5], "Hf155": [-0.96, -2.94, -0.84], "O106": [0.17, -1.99, -2.46], "O61": [3.15, -0.27, 0.5], "O219": [0.22, 1.14, -2.94], "O96": [-2.84, 1.28, 2.62], "O99": [-3.05, 1.43, -0.49], "O192": [1.15, -3.16, -0.45], "Hf145": [1.25, 2.64, -2.05], "In32": [1.36, -2.86, 1.94], "O102": [0.24, 2.12, 2.54], "Zn46": [-3.59, 0.33, 1.12], "Hf150": [3.82, 0.52, -1.17], "O100": [2.95, -0.7, -2.63], "Zn52": [-1.19, 1.4, 3.59], "O247": [-2.24, 0.57, -3.24], "O181": [3.0, 1.42, 2.5], "O103": [-2.64, -1.56, 3.09], "Ga27": [3.88, -0.28, 2.26], "Zn49": [-2.94, 3.16, 2.18], "O186": [-2.35, -4.18, 0.15], "O189": [-1.57, -3.86, -2.56], "O67": [-0.2, 5.46, -1.04], "O124": [-0.47, -0.71, 5.09], "Ga1": [-1.77, -1.97, 4.64], "O231": [0.54, -4.86, 2.5], "O233": [2.91, -4.44, 0.94], "Zn44": [-1.44, -4.64, 1.88], "O220": [1.73, 1.37, 5.14], "O98": [-4.08, 4.19, 0.84], "O215": [-1.84, 1.93, 5.29], "Ga14": [-1.06, -0.45, 6.87], "O115": [0.57, 0.74, 7.69], "O121": [-2.75, -2.2, 8.75], "Ga19": [-3.64, -2.7, 10.77]}}, "other_routes_in_r²SCAN": ["Its top lies 0.00 eV over the given one's.", "It came to the given one's energies again."], "run_times": ["r²SCAN relaxation in our DFT code (260 atoms): 227 s on 16 vCPUs (AMD EPYC).", "r²SCAN single point with a search for lower states in our DFT code, 5 runs (259 to 261 atoms): 201 to 343 s each on 32 vCPUs (AMD EPYC, Intel Xeon).", "sketches of the reaction's routes from a model of springs: 4 s on 2 vCPUs (AMD EPYC).", "searches for saddles and their ends with a learned potential, and not DFT (261 atoms): 42 s on one shared H100.", "r²SCAN single point in our DFT code, 5 runs (261 atoms): 86 to 117 s each on 16 vCPUs (AMD EPYC).", "r²SCAN relaxation of a reaction's end in our DFT code, 11 runs (259 to 261 atoms): 354 to 602 s each on 16 vCPUs (AMD EPYC).", "search of the reaction's routes with the learned potential PET-MAD (261 atoms): 1,549 s on 16 vCPUs (AMD EPYC).", "r²SCAN elastic band in our DFT code, 3 runs (261 atoms): 1,520 to 2,060 s each on 32 vCPUs (AMD EPYC, Intel Xeon).", "HSE06 relaxation in our DFT code (260 atoms): 405 s on 32 vCPUs (AMD EPYC).", "HSE06 single point with a search for lower states in our DFT code (260 atoms): 1,134 s on 32 vCPUs (AMD EPYC).", "HSE06 relaxation of a reaction's end in our DFT code, 3 runs (259 to 261 atoms): 30 to 36 s each on one H200.", "HSE06 elastic band in our DFT code (261 atoms): 295 s on one H200.", "HSE06 single point with a search for lower states in our DFT code, 4 runs (259 to 261 atoms): 64 to 69 s each on one H200.", "HISS single point with a search for lower states in our DFT code, 4 runs (259 to 261 atoms): 88 to 131 s each on one H200.", "HISS single point with a search for lower states in our DFT code (260 atoms): 1,857 s on 32 vCPUs (Intel Xeon).", "RPBE single point with a search for lower states in our DFT code, 5 runs (259 to 261 atoms): 117 to 156 s each on 32 vCPUs (AMD EPYC, Intel Xeon).", "r²SCAN+rVV10 single point with a search for lower states in our DFT code, 5 runs (259 to 261 atoms): 152 to 291 s each on 32 vCPUs (AMD EPYC, Intel Xeon).", "r²SCAN displacements of hydrogen in our DFT code, 3 runs (261 atoms): 703 to 835 s each on 16 vCPUs (AMD EPYC)."]}